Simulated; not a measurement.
{"formula": "Mg4ZnTa3N8", "space_group": "R-3m", "property": "orbital make-up of the electronic states", "method": {"name": "r²SCAN, with Löwdin's projections of the states", "program": "our DFT code", "known_error": "In our tests on 61 crystals, our DFT code and VASP agreed within 0.05 eV on a centre and 1 point on a share nine times in ten, but another choice of orbitals often changes a share by 10 to 60% of itself, and typically moves a centre by 0.1 eV, or by 0.3 for an early metal's d and 0.7 for a metal's p."}, "notes": ["Our DFT code projects the states on free atoms' orbitals, made orthogonal by Löwdin's method, and our own script averages over energy, so counts and shares are approximate.", "A shell's centre is the mean energy of the middle 80% of its filled states, over all its element's atoms, and its marks are the means around their 10% and 90% points. Its count includes its share of the bonds, so a formally empty shell has one too.", "What a shell has below the lowest energy that is counted, as in the 2s bands of N, O and F, is left out, so its count can be short.", "In our tests against measurement (in arXiv:1505.05245 and arXiv:2007.11150), r²SCAN put the d states of Zn and Cd 1.6 to 3.2 eV too high.", "Energies are from the Fermi level, and states are counted down to −12 eV, or −17 for Zn 3d. A shell may have gaps between its marks, so its centre is a mean and needn't be a level. Weight in a distant band can pull a mark far out, and the centre too.", "Densities of states are of both spins, and are converged to about 5%, except beside narrow peaks and in dips. Those at the Fermi level are averaged over about 0.1 eV, so beside a steep edge they take in its tail.", "The rest of the states lies in shells that aren't named, such as most elements' outer s, or in no orbital, as between the atoms. Most metals' empty p shells aren't projected on, so their neighbours' counts and shares take in part of that weight.", "These states are calculated without spin–orbit coupling, which would split Ta 5d."], "values": {"filled_shells": {"Zn 3d": {"electrons_per_atom": 10.0, "centre_eV": -7.19, "lower_mark_eV": -7.8, "upper_mark_eV": -5.3}, "Ta 5d": {"electrons_per_atom": 2.8, "centre_eV": -5.46, "lower_mark_eV": -7.6, "upper_mark_eV": -1.8}, "N 2p": {"electrons_per_atom": 4.5, "centre_eV": -4.59, "lower_mark_eV": -7.2, "upper_mark_eV": -2.4}}, "states_at_the_fermi_level_per_eV_per_atom": 0.16, "mean_states_per_eV_per_atom_in_ranges_from_the_fermi_level": {"−1.5 to 0 eV": 0.043, "−0.3 to 0 eV": 0.14, "0 to 0.3 eV": 0.21, "0 to 1.5 eV": 0.21}, "shares_at_the_fermi_level_percent": {"Ta 5d": 66, "N 2p": 25, "the rest": 9}, "states_at_the_fermi_level_per_eV_per_atom_of_its_element": {"Zn 3d": 0.005, "Ta 5d": 0.58, "N 2p": 0.082}}, "structure": {"cell": {"a": 6.154, "c": 15.188}, "sites": [["Mg", "3a", 0, 0, 0], ["Mg", "9e", 0.5, 0, 0], ["Zn", "3b", 0, 0, 0.5], ["Ta", "9d", 0.5, 0, 0.5], ["N", "6c", 0, 0, 0.2462], ["N", "18h", 0.1603, 0.8397, 0.0879]], "relaxed_in": "r²SCAN", "starting_structure": "a calculated one from the Alexandria database"}, "ground_state": {"method": "r²SCAN", "program": "our DFT code", "energy_above_hull_meV_per_atom": 76, "magnetic_order": "none"}, "notes_on_the_results": {"notes": ["Within 1.5 eV of the Fermi level the density of states, per eV and atom and averaged over about 0.1 eV, is highest (0.28) at the upper end of that range. Unaveraged, it is under 0.002, as in a gap or a very light band, from about −1.43 to −0.73 eV.", "The remaining notes are on the crystal's structure and ground state.", "The ground state's Fermi level lies about 0.7 eV above a gap of about 0.7 eV, with 1 electron between them for every 16 atoms."]}, "run_times": {"this_property": ["Our DFT code, r²SCAN single point with density of states (16 atoms, 7×7×7 k-mesh, 13×13×13 k-mesh for the density of states): 20 s on 16 vCPUs (AMD EPYC)."]}}